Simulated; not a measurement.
{"formula": "Zr3NiPt2ZnAl2", "space_group": "Amm2", "property": "surface energy and work function", "of": {"face": "(0 1 0)", "terminations": ["half a plane of Al, with Pt at 0.60 Å beneath it as cut", "half a plane of Al, with ZrNiZn at 1.48 Å beneath it as cut"]}, "method": {"name": "r²SCAN on a slab", "program": "dft", "known_error": "In our r²SCAN tests, work functions were 0.2 eV too low on average and up to 0.7 (37 faces of 16 crystals), and five elements' mean surface energies within 21% of measurement; compounds' are untested."}, "notes": ["The slab has no spin, so any moment that Ni would take up at the face is left out.", "The surface stress is rough: in our test on one face of a metal, it went from 0.8 to 1.9 N/m with the mesh and the thickness.", "The cut leaves half of one plane on each side, and a face that ends in a whole plane can have very different values.", "The slab's two sides differ, so its energy and stress are their means, and any pair of numbers is in the order of the terminations.", "The slab is bare and stoichiometric. A learned potential (PET-OMat) chose its cut and starting positions, from which r²SCAN relaxed it, with its middle held. A reconstruction may have been missed, and no other thickness was tried.", "The values leave out spin–orbit coupling."], "structure": {"cell": {"a": 3.517, "b": 12.203, "c": 7.127}, "sites": [["Zr", "2a", 0, 0, 0], ["Zr", "4d", 0, 0.1959, 0.3925], ["Ni", "2a", 0, 0, 0.5992], ["Pt", "4e", 0.5, 0.1699, 0.0902], ["Zn", "2b", 0.5, 0, 0.3439], ["Al", "4e", 0.5, 0.1211, 0.718]], "relaxed_in": "r²SCAN", "starting_structure": "a calculated one from the Open Quantum Materials Database", "slab": {"atoms": 54, "thickness_A": 18.3, "surface_cell": {"a": 3.52, "b": 14.25, "gamma": 90.0}}}, "values": {"mean_surface_energy_J_per_m2": 2.1, "work_function_eV": [4.5, 4.05], "mean_tensile_surface_stress_averaged_over_directions_N_per_m": 1.1, "outer_atoms_move_out_from_slab_middle_A": [{"Al": -0.03}, {"Al": -0.29}]}, "ground_state": {"method": "r²SCAN", "program": "dft", "energy_above_hull_meV_per_atom": 0, "magnetic_order": "none"}, "notes_on_the_results": {"notes": ["The cut breaks 12.0 Zr–Al (3.05 to 3.10 Å), 8.0 Zr–Pt (2.79 Å), 8.0 Zr–Zn (2.99 Å), 4.0 Ni–Al (2.45 Å), 4.0 Pt–Al (2.71 to 2.72 Å), 4.0 Pt–Zn (2.75 Å), 4.0 Zr–Ni (2.81 Å), 4.0 Zr–Zr (3.68 Å), 2.0 Al–Al (2.96 Å) and 2.0 Zn–Al (3.05 Å) bonds per nm², for the two new faces together.", "Another cut of this face gives 2.04 J/m², as the mean of its two sides.", "Another cut of this face gives 2.15 J/m²."]}, "run_times": {"this_property": ["The learned potential PET-OMat, first guess at the structure, which DFT may not use (9 atoms): 10 s on 4 vCPUs (AMD EPYC).", "The learned potential PET-OMat, screening and relaxations of candidate slabs, 3 runs (at most 112 atoms): from 55 s (1 face) to 3.2 min (12 faces) on 16 vCPUs, summing to 5.1 min.", "r²SCAN relaxation in a fixed cell, 6 runs (cell with vacuum): from 49 s (27 atoms, 66 k-points, 5 steps) to 4.8 min (54 atoms, 33 k-points, 6 steps) on 16 vCPUs, summing to 15 min.", "r²SCAN single point, 11 runs: from 47 s (27 atoms, 128 k-points, cell with vacuum) to 4.9 min (54 atoms, 64 k-points, cell with vacuum) on 16 vCPUs, summing to 22 min.", "Together these used 11 vCPU-hours.", "These runs were for 6 cuts of its faces together."]}}